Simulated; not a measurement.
{"formula": "BiRe2O6", "space_group": "C2/c", "property": "Seebeck coefficient against doping and temperature", "of": {"carriers": "holes"}, "method": {"name": "Boltzmann equation at a constant relaxation time, on HSE06's bands with spin–orbit coupling, as our own script fitted them to its levels and r²SCAN's", "program": "The DFT code and BoltzTraP2 26.3.1", "known_error": "In our tests on five undoped semimetals at 300 K, it had the wrong sign in two, and missed the measured coefficients by 8 to 79 μV/K, while it gave another, Fe₂VAl, a false gap of about 1 eV. In later tests with the DFT code on ScAs and WSi₂, whose bands overlap by over 1 eV, it had the right signs, and missed their small coefficients by up to 7 μV/K. Our only test on a doped crystal whose bands overlap by over 0.1 eV in r²SCAN was Cu₃SbSe₄, which is really a semiconductor, and there it missed measured coefficients by up to 370 μV/K. Our checks add no k-points between the lines that a note describes, so a value can occasionally be off by several times what they show, above all where many bands cross near an edge, as in a supercell."}, "notes": ["Each mass is that of one parabolic band with as many holes and the same conductivity or Seebeck coefficient. Those are of the holes alone, and count the undoped crystal's own among them.", "The values without an axis are for grains of all orientations side by side. In so low a symmetry the axes are the conductivity's principal ones, which are found anew at each doping and temperature.", "While one sign of carrier conducts, the coefficient depends on how the relaxation time changes with energy, and not on its length. The second set of values has scattering in proportion to the density of states, which in doped crystals missed measurements by more, nearly always falling short, and sometimes had the wrong sign. Among undoped semimetals it had the measured sign in CoSi, NbP, NbAs, TaAs and ScAs, but on r²SCAN's bands not in Fe₂VAl.", "Doping only moves the Fermi level in the static crystal's bands, which is crude at 10²¹ per cm³. Phonon drag and polarons are left out, and whether the crystal can be so doped or so heated isn't calculated."], "caution": "Some of these results are doubtful; see the notes after them.", "values": {"net_doping_per_cm3": [1e+18, 1e+19, 1e+20, 1e+21], "seebeck_coefficient_microvolt_per_K": {"300 K": [-13, -13, -13, -13], "600 K": [-13, -13, -14, -15], "900 K": [-8, -8, -8, -9]}, "seebeck_coefficient_with_scattering_by_density_of_states_microvolt_per_K": {"300 K": [2, 2, 2, 5], "600 K": [24, 24, 25, 37], "900 K": [48, 48, 49, 56]}, "seebeck_coefficient_by_axis_microvolt_per_K": {"best conducting": {"300 K": [-8, -8, -8, -11], "600 K": [-5, -5, -6, -11], "900 K": [2, 1, 1, -6]}, "second": {"300 K": [-19, -19, -19, -17], "600 K": [-24, -24, -24, -21], "900 K": [-18, -18, -18, -15]}, "third": {"300 K": [-5, -4, -4, 6], "600 K": [4, 4, 4, 11], "900 K": [10, 10, 10, 14]}}, "conductivity_over_relaxation_time_1e18_per_ohm_m_s": {"300 K": [92, 91, 91, 83], "600 K": [89, 89, 89, 83], "900 K": [87, 87, 86, 83]}, "conductivity_over_relaxation_time_by_axis_1e18_per_ohm_m_s": {"best conducting": {"300 K": [140, 140, 140, 130], "600 K": [130, 130, 130, 130], "900 K": [130, 130, 130, 120]}, "second": {"300 K": [130, 130, 120, 110], "600 K": [130, 130, 120, 110], "900 K": [120, 120, 120, 120]}, "third": {"300 K": [8.6, 8.6, 8.6, 8.7], "600 K": [9.0, 9.0, 9.0, 9.2], "900 K": [9.2, 9.2, 9.3, 9.6]}}, "undoped_seebeck_coefficient_microvolt_per_K": {"300 K": -13, "600 K": -13, "900 K": -8}, "undoped_seebeck_coefficient_with_scattering_by_density_of_states_microvolt_per_K": {"300 K": 2, "600 K": 24, "900 K": 48}, "undoped_seebeck_coefficient_by_axis_microvolt_per_K": {"best conducting": {"300 K": -8, "600 K": -5, "900 K": 2}, "second": {"300 K": -19, "600 K": -24, "900 K": -18}, "third": {"300 K": -5, "600 K": 4, "900 K": 10}}, "undoped_conductivity_over_relaxation_time_1e18_per_ohm_m_s": {"300 K": 92, "600 K": 89, "900 K": 87}, "undoped_conductivity_over_relaxation_time_by_axis_1e18_per_ohm_m_s": {"best conducting": {"300 K": 140, "600 K": 130, "900 K": 130}, "second": {"300 K": 130, "600 K": 130, "900 K": 120}, "third": {"300 K": 8.6, "600 K": 9.0, "900 K": 9.2}}, "undoped_carriers_of_each_sign_per_cm3": {"300 K": 1.6e+21, "600 K": 1.6e+21, "900 K": 1.7e+21}, "fermi_level_below_the_valence_band_top_eV": {"300 K": [0.2, 0.2, 0.21, 0.26], "600 K": [0.21, 0.21, 0.21, 0.26], "900 K": [0.22, 0.22, 0.22, 0.28]}, "conductivity_mass_in_electron_masses": {"300 K": [1.3, 1.3, 1.3, 1.3], "600 K": [1.3, 1.3, 1.3, 1.3], "900 K": [1.3, 1.3, 1.3, 1.3]}, "seebeck_mass_in_electron_masses": {"300 K": [1.3, 1.3, 1.3, 1.4], "600 K": [1.5, 1.5, 1.5, 1.4], "900 K": [1.4, 1.4, 1.4, 1.3]}, "overlap_of_these_bands_eV": 0.48}, "structure": {"cell": {"a": 16.089, "b": 4.93, "c": 5.534, "beta": 92.3}, "sites": [["Bi", "4e", 0, 0.2241, 0.25], ["Re", "8f", 0.1817, 0.265, 0.8897], ["O", "8f", 0.0709, 0.096, 0.9175], ["O", "8f", 0.1397, 0.4738, 0.614], ["O", "8f", 0.2157, 0.0201, 0.1694]], "relaxed_in": "r²SCAN", "starting_structure": "a calculated one from the Materials Project"}, "ground_state": {"method": "r²SCAN", "program": "dft", "energy_above_hull_meV_per_atom": 0, "magnetic_order": "none"}, "notes_on_the_results": {"notes": ["The bands are r²SCAN's, corrected by a fit to HSE06's own levels at 51 k-points. Near the edges the fit misses a point that is left out of it by about 18 meV, on average.", "The bands have an overlap of 0.48 eV. A narrow gap or an overlap can change much with the method, and these results with it. HSE06 was made self-consistent on a thin k-mesh, which can widen a narrow gap by about 0.05 eV.", "Within 0.3 eV of their top, the valence bands have maxima at a point near k = (0.64, 0.48, 0.32) (4 valleys) and at a point near k = (0, 0.52, 0.5) (2 valleys). Here k is in the reciprocal axes of the conventional cell. Valleys with a barrier of under 15 meV between them count as one. Where two bands cross, the interpolation can make the crossing look like a valley.", "The sums count the calculated bands' states within 1.2 eV of the band edges, with BoltzTraP2's limit on the Fermi function's argument (fd._FD_XMAX) set to 60. For the second set, our script finds the mean squared velocity at each energy in bins of 0.005 meV, on up to eight randomly shifted k-meshes.", "BoltzTraP2 interpolated the bands from 2,644 k-points that symmetry leaves distinct, and misses further points near the edges by about 2 meV. The crystal's lattice planes lie up to 8.0 Å apart, so each k-point near a band edge was put on a line of 16 across the zone, at right angles to those planes. As a check, the sums were repeated with lines of half as many, and with a Fourier series that is smoother from one line to the next, and on a coarser mesh of the interpolated bands, each time with other random shifts. That changes the given tables of Seebeck coefficients and conductivities by 3% or less, with a coefficient's size taken as at least 86 μV/K and at most 500.", "If the real crystal has a gap, even HSE06 may leave it too narrow or closed, since the structure was relaxed without one, which can move the bonds that set it.", "The undoped crystal's own electrons and holes change the coefficient by 10 μV/K or more up to 10²¹ per cm³ at 300 K, up to 10²¹ at 600 K and up to 10²¹ at 900 K, and the second set's often at heavier doping and lower temperature too. Those values, of which some even have their sign reversed, hang on the overlap, and on giving electrons and holes the same relaxation time.", "The undoped values hang on the overlap, and the coefficient above all on the assumption that electrons and holes have the same relaxation time. At 300, 600 and 900 K the two sets disagree even in its sign, so the bands alone don't settle it.", "No doping that was calculated gives the coefficient the carriers' own sign, so they have no power factor."]}, "run_times": {"this_property": ["r²SCAN+SOC single point with band energies, 13 runs (18 atoms, 240 k-points): from 35 s (bands at 14 k-points) to 2.1 min (bands at 57 k-points) on 16 vCPUs, summing to 16 min.", "Gaussian-process model of a hybrid's correction to the bands, 4 runs: 1 to 2 s each on 4 vCPUs (AMD EPYC), summing to 7 s.", "HSE06+SOC single point with band energies, 4 runs (18 atoms, 25 k-points, light settings): from 2.3 min (bands at 12 k-points) to 4.8 min (bands at 9 k-points) on 16 vCPUs (Intel Xeon), summing to 14 min.", "r²SCAN+SOC single point with band energies, 22 runs (18 atoms, 240 k-points): from 63 s to 12 min (both of those: bands at 91 k-points) on 16 vCPUs (Intel Xeon), summing to 69 min.", "BoltzTraP2, band interpolation and Boltzmann transport, 3 runs (18 atoms, 8 bands): from 1.8 min (1,420 irreducible k-points) to 3.3 min (2,644 irreducible k-points) on 16 vCPUs, summing to 8.2 min.", "BoltzTraP2, band interpolation and Boltzmann transport (18 atoms, 8 bands, 2,644 irreducible k-points): 1.8 min on 4 vCPUs (Intel Xeon).", "BoltzTraP2, band interpolation and search for valleys (18 atoms, 8 bands, 647 irreducible k-points): 27 s on 4 vCPUs (Intel Xeon).", "Together these used 29 vCPU-hours."]}}